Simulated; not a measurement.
{"formula": "Sr3AuSn3Bi2", "space_group": "P-62m", "property": "Bader charges", "method": {"name": "r²SCAN+rVV10, with Bader's analysis of the density", "program": "our DFT code", "known_error": "In our tests on over 100 crystals, our DFT code's and VASP's mean charges of an element differed by 0.01 e in the median, and by about 0.3 e at most, in perchlorates, where our DFT code's match a calculation with all the electrons."}, "notes": ["A Bader charge is not an oxidation state: in a salt it's usually smaller, and in an alloy it also counts how the atoms share the space.", "Our own script averages the atoms' charges, and gives any maximum of the density on a bond between two like atoms of a non-metal or metalloid to those atoms.", "Electrons between the atoms, as in an electride, count as an atom's unless the density has a maximum there.", "The values leave out spin–orbit coupling."], "structure": {"cell": {"a": 8.346, "c": 4.55}, "sites": [["Sr", "3f", 0.3912, 0, 0], ["Au", "1a", 0, 0, 0], ["Sn", "3g", 0.7739, 0, 0.5], ["Bi", "2d", "1/3", "2/3", 0.5]], "relaxed_in": "r²SCAN+rVV10", "starting_structure": "a calculated one from the Alexandria database"}, "values": {"mean_charges_e": {"Sr": 1.38, "Au": -1.08, "Sn": -0.24, "Bi": -1.16}, "mean_basin_volumes_Å3": {"Sr": 20.7, "Au": 27.8, "Sn": 32.5, "Bi": 43.4}}, "ground_state": {"method": "r²SCAN+rVV10", "program": "our DFT code", "energy_above_hull_meV_per_atom": 51, "magnetic_order": "none"}, "run_times": {"this_property": ["Our DFT code, r²SCAN+rVV10 single point with Bader charges (9 atoms, 396 k-points): 45 s on 4 vCPUs (AMD EPYC)."]}}